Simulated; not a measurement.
{"formula": "Ca3Si2O7", "space_group": "Ima2", "property": "Seebeck coefficient against doping and temperature", "of": {"carriers": "electrons"}, "method": {"name": "Boltzmann equation at a constant relaxation time, on HSE06's bands with spin–orbit coupling, as our own script fitted them to its levels and r²SCAN's", "program": "The DFT code and BoltzTraP2 26.3.1", "known_error": "In our only tests with gaps over 1 eV in r²SCAN, on three oxides and TiCoSb, whose gaps reach 2.2 eV, it fell short of all 14 measured coefficients, typically by a third. Our checks add no k-points between the lines that a note describes, so a value can occasionally be off by several times what they show, above all where many bands cross near an edge, as in a supercell."}, "notes": ["Each mass is that of one parabolic band with as many electrons and the same conductivity or Seebeck coefficient.", "The values without an axis are for grains of all orientations side by side.", "While one sign of carrier conducts, the coefficient depends on how the relaxation time changes with energy, and not on its length. The second set of values has scattering in proportion to the density of states, which in doped crystals missed measurements by more, nearly always falling short, and sometimes had the wrong sign.", "The highest power factor is sought among the dopings of 10¹⁷ to 10²¹ per cm³ that give the coefficient the carriers' own sign, and leave the Fermi level within 0.5 eV of the gap.", "Doping only moves the Fermi level in the static crystal's bands, which is crude at 10²¹ per cm³. Phonon drag and polarons are left out, and whether the crystal can be so doped or so heated isn't calculated.", "The remaining notes are on the crystal's structure and ground state.", "The gap in r²SCAN is typically 20 to 30% too narrow, by our tests."], "caution": "Some of these results are doubtful; see the notes after them.", "values": {"net_doping_per_cm3": [1e+18, 1e+19, 1e+20, 1e+21], "seebeck_coefficient_microvolt_per_K": {"300 K": [-406, -215, -68, null], "600 K": [-495, -299, -124, null], "900 K": [-546, -350, -164, null]}, "seebeck_coefficient_with_scattering_by_density_of_states_microvolt_per_K": {"300 K": [-361, -174, -43, null], "600 K": [-447, -253, -85, null], "900 K": [-496, -300, -119, null]}, "seebeck_coefficient_by_axis_microvolt_per_K": {"a": {"300 K": [-405, -214, -67, null], "600 K": [-492, -296, -119, null], "900 K": [-538, -340, -151, null]}, "b": {"300 K": [-406, -215, -69, null], "600 K": [-496, -300, -126, null], "900 K": [-550, -353, -169, null]}, "c": {"300 K": [-406, -216, -69, null], "600 K": [-497, -301, -128, null], "900 K": [-551, -354, -170, null]}}, "conductivity_over_relaxation_time_1e18_per_ohm_m_s": {"300 K": [0.055, 0.54, 5.2, null], "600 K": [0.053, 0.53, 5.0, null], "900 K": [0.051, 0.5, 4.8, null]}, "conductivity_over_relaxation_time_by_axis_1e18_per_ohm_m_s": {"a": {"300 K": [0.055, 0.55, 5.2, null], "600 K": [0.053, 0.52, 4.9, null], "900 K": [0.049, 0.49, 4.5, null]}, "b": {"300 K": [0.052, 0.52, 5.0, null], "600 K": [0.051, 0.51, 4.9, null], "900 K": [0.049, 0.49, 4.7, null]}, "c": {"300 K": [0.057, 0.57, 5.5, null], "600 K": [0.055, 0.55, 5.3, null], "900 K": [0.054, 0.54, 5.2, null]}}, "fermi_level_above_the_conduction_band_bottom_eV": {"300 K": [-0.06, 0.01, 0.15, null], "600 K": [-0.17, -0.04, 0.13, null], "900 K": [-0.3, -0.12, 0.1, null]}, "conductivity_mass_in_electron_masses": {"300 K": [0.51, 0.52, 0.54, null], "600 K": [0.53, 0.54, 0.56, null], "900 K": [0.56, 0.56, 0.58, null]}, "seebeck_mass_in_electron_masses": {"300 K": [0.5, 0.51, 0.51, null], "600 K": [0.51, 0.51, 0.51, null], "900 K": [0.5, 0.5, 0.5, null]}, "highest_power_factor_over_relaxation_time_1e10_W_per_m_K2_s": {"300 K": 2.9, "600 K": 7.9, "900 K": 13}, "doping_at_that_power_factor_per_cm3": {"300 K": 3e+19, "600 K": 8e+19, "900 K": 1e+20}, "seebeck_coefficient_at_that_power_factor_microvolt_per_K": {"300 K": -131, "600 K": -137, "900 K": -150}, "gap_of_these_bands_eV": 6.43}, "structure": {"cell": {"a": 21.97, "b": 5.084, "c": 11.436}, "sites": [["Ca", "4a", 0, 0, 0], ["Ca", "4b", 0.25, 0.0011, 0.2984], ["Ca", "8c", 0.1043, 0.5031, 0.23], ["Ca", "8c", 0.1682, 0.5032, 0.5231], ["Si", "4a", 0, 0, 0.2527], ["Si", "4b", 0.25, 0.5728, 0.1092], ["Si", "8c", 0.1004, 0.0588, 0.4204], ["O", "4b", 0.25, 0.2473, 0.6095], ["O", "4b", 0.25, 0.7078, 0.9779], ["O", "8c", 0.041, 0.1878, 0.3429], ["O", "8c", 0.0419, 0.6788, 0.6716], ["O", "8c", 0.0917, 0.1931, 0.5476], ["O", "8c", 0.0962, 0.7426, 0.4156], ["O", "8c", 0.1589, 0.1983, 0.3584], ["O", "8c", 0.1912, 0.7032, 0.176]], "relaxed_in": "r²SCAN", "starting_structure": "a measured one from the Crystallography Open Database"}, "ground_state": {"method": "r²SCAN", "program": "dft", "energy_above_hull_meV_per_atom": 1, "magnetic_order": "none"}, "notes_on_the_results": {"notes": ["The bands are r²SCAN's, corrected by a fit to HSE06's own levels at 36 k-points. Near the edges the fit misses a point that is left out of it by about 2 meV, on average.", "The bands have a gap of 6.43 eV, against a gap of 5.35 eV in r²SCAN with spin–orbit coupling.", "Within 0.3 eV of their bottom, the conduction bands have minima at Γ (one valley).", "The sums count the calculated bands' states within 1.2 eV of the band edges, with BoltzTraP2's limit on the Fermi function's argument (fd._FD_XMAX) set to 60. For the second set, our script finds the mean squared velocity at each energy in bins of 0.005 meV, on up to eight randomly shifted k-meshes.", "BoltzTraP2 interpolated the bands from 333 k-points that symmetry leaves distinct, and misses further points near the edges by about 2 meV. The crystal's lattice planes lie up to 11.0 Å apart, so each k-point near a band edge was put on a line of 16 across the zone, at right angles to those planes. As a check, the sums were repeated with lines of half as many, and with a Fourier series that is smoother from one line to the next, each time with other random shifts. That changes the given tables of Seebeck coefficients and conductivities by 1% or less, with a coefficient's size taken as at least 86 μV/K and at most 500.", "A null Seebeck coefficient at one doping is where the Fermi level would lie over 0.5 eV beyond the gap, which wasn't calculated."]}, "run_times": {"this_property": ["r²SCAN+SOC single point with band energies, 5 runs (48 atoms, 24 k-points): from 74 s (bands at 6 k-points) to 2.8 min (bands at 36 k-points) on 16 vCPUs (AMD EPYC), summing to 11 min.", "Gaussian-process model of a hybrid's correction to the bands, 3 runs: 2 s each on 4 vCPUs (Intel Xeon), summing to 6 s.", "HSE06+SOC single point with band energies, 5 runs (48 atoms, 15 k-points, bands at 6 k-points, light settings): 12 to 27 min each on 8 vCPUs (AMD EPYC), summing to 90 min.", "r²SCAN+SOC single point with band energies, 6 runs (48 atoms, 24 k-points): from 3.3 min to 6.4 min (both of those: bands at 44 k-points) on 16 vCPUs (Intel Xeon), summing to 25 min.", "BoltzTraP2, band interpolation and Boltzmann transport, 3 runs (48 atoms, 68 bands): from 48 s to 72 s (both of those: 333 irreducible k-points) on 4 vCPUs (AMD EPYC), summing to 2.9 min.", "BoltzTraP2, band interpolation and search for valleys (48 atoms, 68 bands, 77 irreducible k-points): 4 s on 4 vCPUs (AMD EPYC).", "Together these used 22 vCPU-hours."]}}